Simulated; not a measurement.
{"formula": "MgHgSe2", "space_group": "P-4m2", "property": "self-trapping of a carrier as a small polaron", "of": {"carrier": "hole"}, "method": {"name": "r²SCAN+rVV10 supercell at one k-point, searched from several distortions in PBEsol, with the carrier's self-interaction avoided by taking its energy from an orbital of the distorted, neutral cell and its forces from a run with a twentieth of it, and corrected for the cell's size", "program": "VASP 6.6.1, with our DFT code for the permittivities, and pydefect 0.10.1 for the correction", "known_error": "In 34 cases in oxides and halides, of which only three were free holes, it agreed with measurement on whether a carrier traps itself."}, "notes": ["The values leave out spin–orbit coupling.", "The remaining notes are on the crystal's structure and ground state.", "Without spin–orbit coupling, a narrow gap in r²SCAN+rVV10 of a compound of Sb, Te, Hg or Tl can be too wide as well as too narrow."], "caution": "Some of these results are doubtful; see the notes after them.", "structure": {"cell": {"a": 4.298, "c": 5.941}, "sites": [["Mg", "1a", 0, 0, 0], ["Hg", "1c", 0.5, 0.5, 0.5], ["Se", "2g", 0, 0.5, 0.2355]], "relaxed_in": "r²SCAN+rVV10", "starting_structure": "a guess, made by putting other elements into a structure that a learned potential had relaxed, and scaling its cell"}, "values": {"trapping_energy_eV": 0.0}, "ground_state": {"method": "r²SCAN+rVV10", "program": "our DFT code", "energy_above_hull_meV_per_atom": 37, "magnetic_order": "none"}, "notes_on_the_results": {"notes": ["The supercell has 48 atoms, and its images lie 11.3 Å apart. In that cell, at one mean-value k-point, away from Γ, VASP relaxed three starting distortions with PBEsol, and then with r²SCAN+rVV10 the lowest that stayed localised and the likeliest that didn't. In r²SCAN+rVV10, at that k-point, the undistorted cell's highest filled orbital is 77% on Se and 20% on Hg, counting only what lies within spheres about the atoms.", "No self-trapped hole was found. Held on a single Se (one with 2 Hg and 2 Mg neighbours), it costs 0.19 eV more than a free hole at the valence-band top, and is on the verge of spreading out. So the trapping energy is given as 0. A large polaron, wider than the cell, isn't ruled out.", "A starting distortion around a single atom was calculated for Se, and for no other element. The valence-band top is mixed with Hg's 5d levels, which r²SCAN+rVV10 puts too high. That favours a free hole, so a hole that would trap itself may have been missed.", "Another form of this crystal is 2 meV per atom lower, so this one may be unstable to a distortion that this supercell can't hold."]}, "run_times": {"this_property": ["Our DFT code, r²SCAN single point, 2 runs (4 atoms): 6 s (96 k-points) and 11 s (360 k-points) on 4 vCPUs (AMD EPYC).", "Our DFT code, r²SCAN single point with band energies, 2 runs (4 atoms, 96 k-points): 6 s (bands at 3 k-points) and 12 s (bands at 78 k-points) on 4 vCPUs (AMD EPYC).", "Our DFT code, r²SCAN DFPT Γ-point phonons, permittivity and Born charges with their ground state (4 atoms, 192 k-points, 800-point k-mesh for the density and further k-points of its own for the field's response): 79 s on 4 vCPUs (AMD EPYC).", "Our DFT code, r²SCAN DFPT Γ-point phonons with their ground state (4 atoms, 768 k-points): 23 s on 16 vCPUs (AMD EPYC).", "pydefect, finite-size charge corrections, 3 runs: 3 to 4 s each on 4 vCPUs (AMD EPYC), summing to 10 s."]}}